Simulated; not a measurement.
{"formula": "Sc8SbAs3Te4", "space_group": "R-3m", "property": "relaxed structure and formation energy", "method": {"name": "r²SCAN", "program": "dft", "known_error": "On compounds other than oxides and halides in our tests, it missed measured formation enthalpies by 0.06 eV per atom and volumes by 1.6% on average. Its competing phases and elements may have used any of our builds. Put on one zero, their energies agreed within 0.13 meV per atom in nine of ten, but about one magnetic run in fifty ended in another state."}, "notes": ["A learned potential took the relaxation's first steps, and DFT finished it. No distortion of lower symmetry was looked for, except any that an order of spins or orbitals brings, so the crystal may be unstable against one.", "The values with spin–orbit coupling rest on a further run, with no atom moved. All the others leave it out.", "The hull is built from a list of measured and predicted phases of these elements, in the same method. Most of those were relaxed by a learned potential and then loosely by DFT, which in a few left the potential's cell as it was.", "In our tests the cohesive energies of 22 transition metals missed by 0.4 eV per atom on average, and a compound carries its elements' errors in proportion.", "The states at the Fermi level are averaged over about 0.1 eV.", "A label such as Sc1 counts that element's sites, in the structure's order.", "Our list of phases has no other structure of this formula, so none was compared."], "structure": {"cell": {"a": 8.066, "c": 20.126}, "sites": [["Sc", "6c", 0, 0, 0.2624], ["Sc", "18h", 0.1594, 0.8406, 0.5934], ["Sb", "3a", 0, 0, 0], ["As", "9e", 0.5, 0, 0], ["Te", "3b", 0, 0, 0.5], ["Te", "9d", 0.5, 0, 0.5]], "relaxed_in": "r²SCAN", "before_relaxation": {"source": "a calculated one from the Alexandria database", "space_group": "R-3m", "cell": {"a": 8.077, "c": 20.161}, "sites": [["Sc", "6c", 0, 0, 0.2621], ["Sc", "18h", 0.1596, 0.8404, 0.5932], ["Sb", "3a", 0, 0, 0], ["As", "9e", 0.5, 0, 0], ["Te", "3b", 0, 0, 0.5], ["Te", "9d", 0.5, 0, 0.5]]}}, "values": {"formation_energy_eV_per_atom": -1.431, "energy_above_hull_meV_per_atom": 47, "cohesive_energy_eV_per_atom": 4.71, "band_gap_eV": 0.0, "states_at_fermi_level_per_eV_per_atom": 0.47, "unenhanced_sommerfeld_coefficient_mJ_per_K2_per_mol_of_atoms": 1.11, "density_g_per_cm3": 5.34, "volume_Å3_per_atom": 23.63, "magnetic_order": "none", "formation_energy_with_spin_orbit_eV_per_atom": -1.427, "band_gap_with_spin_orbit_eV": 0.0, "states_at_fermi_level_with_spin_orbit_per_eV_per_atom": 0.47, "dimensions_of_bonding": 3, "is_polar": false, "nearest_neighbours_Å": {"Sc–As": 2.71, "Sc–Sb": 2.84, "Sc–Te": 2.92}, "neighbours": {"Sc1": "3 As at 2.73 Å, 3 Te at 3.02 Å and 3 Sc at 3.66 Å [ScAs₃Te₃ octahedron, angles 84 to 95°]", "Sc2": "2 As at 2.71 Å, 1 Sb at 2.84 Å, 3 Te (1 at 2.92 and 2 at 3.03 Å) and 1 Sc at 3.66 Å", "Sb": "6 Sc at 2.84 Å [octahedron, angles 84 to 96°]", "As": "6 Sc (4 at 2.71 and 2 at 2.73 Å)", "Te1": "6 Sc at 2.92 Å", "Te2": "6 Sc (2 at 3.02 and 4 at 3.03 Å)"}, "lowest_mixture_of_other_formulas": [{"formula": "Sc2AsTe", "space_group": "P6_3/mmc", "share_of_atoms": 0.75, "formation_energy_eV_per_atom": -1.547, "structure_is_by_analogy": true}, {"formula": "Sc2SbTe", "space_group": "P6_3/mmc", "share_of_atoms": 0.25, "formation_energy_eV_per_atom": -1.27, "structure_is_by_analogy": true}], "energy_above_that_mixture_meV_per_atom": 47}, "notes_on_the_results": {"notes": ["Through its 3 As and 3 Te, Sc1 shares edges with 12 Sc, and corners with 6 Sc (Sc–As/Te–Sc 180°). Through its 2 As and 3 Te, Sc2 shares edges with 8 Sc, and corners with 9 Sc (Sc–As/Te–Sc 88 to 180°). That count leaves out Sb.", "The formation energy is relative to hcp Sc (ferromagnetic in r²SCAN, unlike the real metal; the moments lower that metal by about 40 meV per Sc atom), rhombohedral Sb, black As (not its usual form) and trigonal Te.", "No lower state came from starting with parallel spins."]}, "run_times": {"relaxation_and_ground_state": ["The learned potential PET-MAD, first guess at the structure, which DFT may not use (16 atoms): 13 s on 4 vCPUs (AMD EPYC).", "r²SCAN single point, 2 runs (16 atoms): 14 s (108 k-points, light settings) and 17 s (3×3×3 k-mesh, spin-polarised) on 4 vCPUs (AMD EPYC).", "r²SCAN single point, 3 runs (16 atoms): from 8 s (108 k-points, spin-polarised, light settings) to 21 s (700 k-points) on 16 vCPUs (AMD EPYC), summing to 38 s.", "r²SCAN relaxation (16 atoms, 5×5×5 k-mesh, 4 steps): 17 s on 16 vCPUs (AMD EPYC).", "r²SCAN single point with band energies (16 atoms, 5×5×5 k-mesh, bands at 65 k-points): 15 s on 16 vCPUs (AMD EPYC).", "r²SCAN single point with density of states (16 atoms, 4×4×4 k-mesh, 8×8×8 k-mesh for the density of states): 14 s on 16 vCPUs (AMD EPYC).", "r²SCAN+SOC single point with density of states (16 atoms, 4×4×4 k-mesh, 8×8×8 k-mesh for the density of states): 37 s on 16 vCPUs (AMD EPYC).", "Together these used 35 vCPU-minutes."]}}